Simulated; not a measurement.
{"formula": "Li2NiPdH6", "space_group": "Fm-3m", "property": "plasma frequency and Fermi velocity", "method": {"name": "r²SCAN", "program": "The DFT code and BoltzTraP2 26.3.1", "known_error": "In our tests on 28 metals, its plasma frequencies missed the measured ones by 13% in the median and were mostly too high, most of all in the magnets Fe and FeSn, at 1.7 and 2.6 times the measured."}, "notes": ["BoltzTraP2 interpolated the bands from 1150 irreducible k-points. The sums over the Fermi surface are at 300 K, without spin–orbit coupling. The plasma frequency is Drude's, unscreened. All electrons are taken to have one mean free path λ, which isn't calculated. Correlations that make electrons heavier are left out."], "structure": {"cell": {"a": 6.702}, "sites": [["Li", "8c", 0.25, 0.25, 0.25], ["Ni", "4a", 0, 0, 0], ["Pd", "4b", 0.5, 0.5, 0.5], ["H", "24e", 0.2372, 0, 0]], "relaxed_in": "r²SCAN", "starting_structure": "a calculated one from the Open Quantum Materials Database"}, "values": {"plasma_frequency_eV": 5.73, "rms_fermi_velocity_1e5_m_per_s": 8.91, "resistivity_times_mean_free_path_1e-16_ohm_m2": 13.6}, "ground_state": {"method": "r²SCAN", "program": "dft", "energy_above_hull_meV_per_atom": 7, "magnetic_order": "none"}, "notes_on_the_results": {"notes": ["On their own k-mesh, these sums have 0.12 states per eV and atom at the Fermi level.", "The remaining notes are on the crystal's structure and ground state.", "The crystal's relaxation began in space group R-3 with 10 atoms in the primitive cell, and ended within 0.03 Å of the higher symmetry of space group Fm-3m."]}, "run_times": {"this_property": ["r²SCAN single point with band energies, 5 runs (10 atoms, 9×9×9 k-mesh): from 7 s (bands at 320 k-points) to 13 s (bands at 1,150 k-points) on 16 vCPUs (Intel Xeon), summing to 48 s.", "BoltzTraP2, band interpolation and Boltzmann transport, 3 runs (10 atoms, 3 bands): from 7 s (464 irreducible k-points) to 12 s (1,150 irreducible k-points) on 4 vCPUs (AMD EPYC), summing to 27 s.", "Together these used 15 vCPU-minutes."]}}